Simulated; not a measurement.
{"formula": "Sr3Au4Sn2", "space_group": "C2/m", "property": "Bader charges", "method": {"name": "r²SCAN, with Bader's analysis of the density", "program": "our DFT code", "known_error": "In our tests on over 100 crystals, our DFT code's and VASP's mean charges of an element differed by 0.01 e in the median, and by about 0.3 e at most, in perchlorates, where our DFT code's match a calculation with all the electrons."}, "notes": ["Sites are numbered by element in the order of the structure's list, and are given only where an element's atoms differ by 0.05 e or more.", "A Bader charge is not an oxidation state: in a salt it's usually smaller, and in an alloy it also counts how the atoms share the space.", "Our own script averages the atoms' charges, and gives any maximum of the density on a bond between two like atoms of a non-metal or metalloid to those atoms.", "Electrons between the atoms, as in an electride, count as an atom's unless the density has a maximum there.", "The values leave out spin–orbit coupling."], "structure": {"cell": {"a": 11.71, "b": 4.726, "c": 9.301, "beta": 112.52}, "sites": [["Sr", "2a", 0, 0, 0], ["Sr", "4i", 0.3644, 0, 0.3064], ["Au", "4i", 0.0903, 0, 0.4235], ["Au", "4i", 0.279, 0, 0.9359], ["Sn", "4i", 0.3394, 0, 0.6719]], "relaxed_in": "r²SCAN", "starting_structure": "a calculated one from the Alexandria database"}, "values": {"mean_charges_e": {"Sr": 1.43, "Au": -1.05, "Sn": -0.03}, "charges_of_unlike_sites_e": {"Sr1": 1.47, "Sr2": 1.4, "Au1": -1.12, "Au2": -0.99}, "mean_basin_volumes_Å3": {"Sr": 19.4, "Au": 31.0, "Sn": 27.7}}, "ground_state": {"method": "r²SCAN", "program": "our DFT code", "energy_above_hull_meV_per_atom": 46, "magnetic_order": "none"}, "run_times": {"this_property": ["Our DFT code, r²SCAN single point with Bader charges (9 atoms, 480 k-points): 17 s on 16 vCPUs (AMD EPYC)."]}}